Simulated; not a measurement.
{"formula": "Ba2AgIrO6", "space_group": "Fm-3m", "property": "electric field gradients and quadrupole couplings", "method": {"name": "r²SCAN", "program": "dft", "known_error": "In our tests on 74 crystals, none a known magnet or with a U, 83 quadrupole couplings lay typically 10% from the measured ones, but small ones can be far off, and in four salts with nearly degenerate d orbitals Fe's Mössbauer splittings were mostly 1.6 to 3 times too large."}, "notes": ["The gradients are for atoms at rest. Vzz is the tensor's principal value of largest size. A coupling is the size of eQVzz/h, for the isotope's tabulated quadrupole moment Q (Stone, IAEA, INDC(NDS)-0833, 2021).", "Spin–orbit coupling is left out, which can move the gradients at and beside Ir. In our tests it moved some heavy elements' by next to nothing, and Bi's in Bi₂Se₃ by over half.", "The gradients are those of the magnetic state, whose order, uneven filling of the orbitals or slight distortion can give a site a gradient or an asymmetry that the structure's symmetry forbids. Where it makes a site's atoms differ, the largest is given. An NQR line leaves out the hyperfine field of that order, which would split it.", "The remaining notes are on the crystal's structure and ground state.", "Without a U, r²SCAN can turn an insulating oxide or halide with moments into a metal.", "The magnetic orders were compared without spin–orbit coupling, which is strong on Ir, and can change which is lowest.", "r²SCAN can give a metal moments that are too large, or that the real one lacks, and can choose the wrong order."], "caution": "The crystal's structure or ground state is in some doubt; see the notes after the results.", "values": {"sites": {"Ag": {"Vzz_1e21_V_per_m2": 0.0}, "Ba": {"Vzz_1e21_V_per_m2": 0.0}, "Ir": {"Vzz_1e21_V_per_m2": 0.0}, "O": {"Vzz_1e21_V_per_m2": 10.9, "asymmetry": 0.0, "Vzz_axis": "along ⟨100⟩ (towards a neighbouring Ir)", "isotope": "17O", "quadrupole_coupling_size_MHz": 6.74, "highest_NQR_line_MHz": 2.02}}}, "structure": {"cell": {"a": 8.321}, "sites": [["Ag", "4a", 0, 0, 0], ["Ba", "8c", 0.25, 0.25, 0.25], ["Ir", "4b", 0.5, 0.5, 0.5], ["O", "24e", 0.2685, 0, 0]], "relaxed_in": "r²SCAN", "starting_structure": "a calculated one from the Alexandria database"}, "ground_state": {"method": "r²SCAN", "program": "dft", "energy_above_hull_meV_per_atom": 40, "magnetic_order": "ferromagnetic", "kind_of_order_is_decided_in_this_method": false}, "notes_on_the_results": {"notes": ["Among the atoms of O, Vzz lies along 3 different directions.", "By Löwdin's projections, O's p orbital along the axis of Vzz holds 1.49 electrons, and the two across it 1.72 each on average. These counts move charge from anions to cations, so they compare only between sites with like neighbours, and to about 0.03 electron. In our tests such counts followed large changes of a gradient, but not always those of about 10%.", "The remaining notes are on the crystal's structure and ground state.", "The magnetic order is undecided, since the lowest states are too close to rank with confidence.", "Spin–orbit coupling takes the ground state's density of states at the Fermi level from 0.56 to 0.30 per eV per atom. So large a change may come from a sharp peak, and is then unreliable."]}, "run_times": {"this_property": ["r²SCAN single point with electric field gradients, 2 runs (10 atoms, spin-polarised): 8 s (11×11×11 k-mesh) and 32 s (14×14×14 k-mesh) on 16 vCPUs.", "r²SCAN single point (10 atoms, 864 k-points, spin-polarised): 55 s on 4 vCPUs (Intel Xeon).", "Together these used 14 vCPU-minutes."]}}